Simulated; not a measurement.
{"formula": "Ni4ZnB", "space_group": "Immm", "property": "relaxed structure and formation energy", "method": {"name": "r²SCAN", "program": "dft", "known_error": "On alloys and other crystals with few anions or none in our tests, it missed measured formation enthalpies by 0.05 eV per atom and volumes by 1.5% on average. Its competing phases and elements may have used any of our builds. Put on one zero, their energies agreed within 0.13 meV per atom in nine of ten, but about one magnetic run in fifty ended in another state."}, "notes": ["A learned potential took the relaxation's first steps, and DFT finished it. No distortion of lower symmetry was looked for, except any that an order of spins or orbitals brings, so the crystal may be unstable against one.", "The hull is built from a list of measured and predicted phases of these elements, in the same method. Most of those were relaxed by a learned potential and then loosely by DFT, which in a few left the potential's cell as it was.", "In our tests the cohesive energies of 22 transition metals missed by 0.4 eV per atom on average, and a compound carries its elements' errors in proportion.", "The states at the Fermi level are averaged over about 0.1 eV.", "A label such as Ni1 counts that element's sites, in the structure's order.", "Our list of phases has no other structure of this formula, so none was compared."], "structure": {"cell": {"a": 4.272, "b": 5.155, "c": 11.093}, "sites": [["Ni", "4g", 0, 0.2807, 0], ["Ni", "4i", 0, 0, 0.1777], ["Ni", "8l", 0, 0.2411, 0.3814], ["Zn", "4j", 0.5, 0, 0.3038], ["B", "4e", 0.2985, 0, 0]], "relaxed_in": "r²SCAN", "before_relaxation": {"source": "a calculated one from the Alexandria database", "space_group": "Immm", "cell": {"a": 4.333, "b": 5.206, "c": 11.238}, "sites": [["Ni", "4g", 0, 0.2793, 0], ["Ni", "4i", 0, 0, 0.1775], ["Ni", "8l", 0, 0.2408, 0.3821], ["Zn", "4j", 0.5, 0, 0.3038], ["B", "4e", 0.2997, 0, 0]]}}, "values": {"formation_energy_eV_per_atom": -0.164, "energy_above_hull_meV_per_atom": 96, "cohesive_energy_eV_per_atom": 4.54, "band_gap_eV": 0.0, "states_at_fermi_level_per_eV_per_atom": 0.5, "unenhanced_sommerfeld_coefficient_mJ_per_K2_per_mol_of_atoms": 1.17, "density_g_per_cm3": 8.46, "volume_Å3_per_atom": 10.18, "magnetic_order": "none", "dimensions_of_bonding": 3, "is_polar": false, "nearest_neighbours_Å": {"B–B": 1.72, "Ni–B": 1.93, "Ni–Zn": 2.45}, "neighbours": {"Ni1": "2 B at 1.93 Å (83° apart), 7 Ni (1 at 2.26, 2 at 2.45 and 4 at 2.51 Å) and 2 Zn at 2.45 Å", "Ni2": "2 B at 2.35 Å, 8 Ni (2 at 2.45, 2 at 2.58 and 4 at 2.60 Å) and 4 Zn (2 at 2.55 and 2 at 2.59 Å)", "Ni3": "2 B at 2.06 Å (49° apart), 3 Zn (1 at 2.45 and 2 at 2.62 Å) and 8 Ni at 2.49 to 2.67 Å", "Zn": "12 Ni at 2.45 to 2.62 Å [anticuboctahedron]", "B": "1 B at 1.72 Å and 8 Ni (2 at 1.93, 4 at 2.06 and 2 at 2.35 Å)"}, "shortest_distances_of_other_pairs_Å": {"Zn–Zn": 3.55}, "lowest_mixture_of_other_formulas": [{"formula": "Ni20Zn3B6", "space_group": "Fm-3m", "share_of_atoms": 0.806, "formation_energy_eV_per_atom": -0.271, "structure_is_from": "the Materials Project"}, {"formula": "NiZn", "space_group": "P4/mmm", "share_of_atoms": 0.167, "formation_energy_eV_per_atom": -0.254, "structure_is_from": "the Materials Project"}, {"formula": "Ni", "share_of_atoms": 0.028}], "energy_above_that_mixture_meV_per_atom": 96}, "notes_on_the_results": {"notes": ["The formation energy is relative to ferromagnetic fcc Ni, hcp Zn and α-rhombohedral B.", "No lower state came from starting with parallel or opposed spins."]}, "run_times": {"relaxation_and_ground_state": ["The learned potential PET-OMat, first guess at the structure, which DFT may not use (12 atoms): 9 s on 4 vCPUs (AMD EPYC).", "r²SCAN single point, 9 runs (12 atoms): from 19 s (256 k-points, light settings) to 44 s (256 k-points, spin-polarised, light settings) on 4 vCPUs (Intel Xeon), summing to 5.0 min.", "r²SCAN single point, 3 runs (12 atoms): from 7 s (768 k-points) to 17 s (256 k-points, spin-polarised, light settings) on 16 vCPUs, summing to 33 s.", "r²SCAN relaxation (12 atoms, 320 k-points, 6 steps): 9 s on 16 vCPUs (AMD EPYC).", "r²SCAN single point with band energies (12 atoms, 432 k-points, bands at 326 k-points): 28 s on 16 vCPUs (Intel Xeon).", "Together these used 39 vCPU-minutes."]}}